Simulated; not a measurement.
{"formula": "BaYPd2In4", "space_group": "Amm2", "property": "orbital make-up of the electronic states", "method": {"name": "r²SCAN, with Löwdin's projections of the states", "program": "our DFT code", "known_error": "In our tests on 61 crystals, our DFT code and VASP agreed within 0.05 eV on a centre and 1 point on a share nine times in ten, but another choice of orbitals often changes a share by 10 to 60% of itself, and typically moves a centre by 0.1 eV, or by 0.3 for an early metal's d and 0.7 for a metal's p."}, "notes": ["Our DFT code projects the states on free atoms' orbitals, made orthogonal by Löwdin's method, and our own script averages over energy, so counts and shares are approximate.", "A shell's centre is the mean energy of the middle 80% of its filled states, over all its element's atoms, and its marks are the means around their 10% and 90% points. Its count includes its share of the bonds, so a formally empty shell has one too.", "Energies are from the Fermi level, and states are counted down to −12 eV, or −17 for Ba 5p, Y 4d, In 5s and In 5p. A shell may have gaps between its marks, so its centre is a mean and needn't be a level. Weight in a distant band can pull a mark far out, and the centre too.", "Densities of states are of both spins, and are converged to about 5%, except beside narrow peaks and in dips. Those at the Fermi level are averaged over about 0.1 eV, so beside a steep edge they take in its tail.", "The rest of the states lies in shells that aren't named, such as most elements' outer s, or in no orbital, as between the atoms. Most metals' empty p shells aren't projected on, so their neighbours' counts and shares take in part of that weight.", "The empty d shell of Ba is projected on for the shares, and not for the counts.", "The d shells of Ba and Y are wide enough to take in part of the neighbours' states, so their weight in the filled states and at the Fermi level can be too high.", "These states are calculated without spin–orbit coupling, which would split Ba 5p and In 5p."], "structure": {"cell": {"a": 7.912, "b": 4.568, "c": 10.688}, "sites": [["Ba", "2a", 0, 0, 0], ["Y", "2b", 0.5, 0, 0.1351], ["Pd", "2a", 0, 0, 0.2797], ["Pd", "2b", 0.5, 0, 0.8534], ["In", "4c", 0.2094, 0, 0.7119], ["In", "4c", 0.3122, 0, 0.4193]], "relaxed_in": "r²SCAN", "starting_structure": "a calculated one from the Open Quantum Materials Database"}, "values": {"filled_shells": {"Ba 5p": {"electrons_per_atom": 5.9, "centre_eV": -13.64, "lower_mark_eV": -13.9, "upper_mark_eV": -12.1}, "Y 4d": {"electrons_per_atom": 1.9, "centre_eV": -2.36, "lower_mark_eV": -6.1, "upper_mark_eV": -0.3}, "Pd 4d": {"electrons_per_atom": 9.4, "centre_eV": -3.3, "lower_mark_eV": -4.3, "upper_mark_eV": -2.3}, "In 5s": {"electrons_per_atom": 1.2, "centre_eV": -5.79, "lower_mark_eV": -7.9, "upper_mark_eV": -1.8}, "In 5p": {"electrons_per_atom": 2.3, "centre_eV": -2.71, "lower_mark_eV": -6.8, "upper_mark_eV": -0.5}}, "states_at_the_fermi_level_per_eV_per_atom": 0.43, "mean_states_per_eV_per_atom_in_ranges_from_the_fermi_level": {"−1.5 to 0 eV": 0.46, "−0.3 to 0 eV": 0.39, "0 to 0.3 eV": 0.53, "0 to 1.5 eV": 0.54}, "shares_at_the_fermi_level_percent": {"In 5p": 41, "Y 4d": 24, "Ba 5d": 12, "Pd 4d": 8, "In 5s": 7, "the rest": 8}, "states_at_the_fermi_level_per_eV_per_atom_of_its_element": {"Ba 5d": 0.4, "Y 4d": 0.83, "Pd 4d": 0.13, "In 5s": 0.061, "In 5p": 0.35}}, "ground_state": {"method": "r²SCAN", "program": "our DFT code", "energy_above_hull_meV_per_atom": 76, "magnetic_order": "none"}, "notes_on_the_results": {"notes": ["Within 1.5 eV of the Fermi level the density of states, per eV and atom and averaged over about 0.1 eV, is highest (0.86) at +1.45 eV. Within 1.5 eV of the Fermi level it is lowest (0.34) at +0.55 eV."]}, "run_times": {"this_property": ["Our DFT code, r²SCAN single point with density of states, 2 runs (8 atoms, 405 k-points, 2,304-point k-mesh for the density of states): 48 to 76 s each on 16 vCPUs.", "Of these, the runs added for the analysis of the shells (methods run: r²SCAN) used 20 vCPU-minutes.", "Of these, the runs added for the analysis of the Fermi level (methods run: r²SCAN) used 13 vCPU-minutes.", "A calculation may also rest on runs that weren't added for it."]}}